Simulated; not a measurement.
{"formula": "KNaGeF6", "space_group": "Pnma", "property": "effective masses", "method": {"name": "r²SCAN without spin–orbit coupling or phonons, as the bare bands' conductivity masses, averaged over each edge's carriers at 300 K", "program": "The DFT code and BoltzTraP2 26.3.1", "known_error": "We have no test on bands as narrow as its holes', whose masses depend strongly on the functional, and whose real carriers often hop as small polarons, while in our tests the electrons' masses of 12 semiconductors were 8% off HSE06's."}, "notes": ["A carrier's mass is the harmonic mean over directions.", "The distance to the next band is the least at one k-point, among the states within 0.1 eV of the edge.", "The remaining notes are on the crystal's structure and ground state.", "The gap of a halide in r²SCAN is typically 25 to 35% too narrow, by our tests."], "structure": {"cell": {"a": 9.57, "b": 5.539, "c": 9.686}, "sites": [["K", "4c", 0.0226, 0.25, 0.1733], ["Na", "4c", 0.3718, 0.25, 0.9565], ["Ge", "4c", 0.2321, 0.25, 0.5818], ["F", "4c", 0.1028, 0.25, 0.4429], ["F", "4c", 0.3579, 0.25, 0.7197], ["F", "8d", 0.132, 0.0155, 0.6617], ["F", "8d", 0.1718, 0.5192, 0.9908]], "relaxed_in": "r²SCAN", "starting_structure": "a calculated one from the Materials Cloud three-dimensional crystals database, as copied in the data set Massive Atomic Diversity"}, "values": {"electron_mass_mₑ": 0.66, "electron_masses_by_direction_mₑ": {"along b": 0.64, "along a": 0.66, "along c": 0.69}, "electron_density_of_states_mass_mₑ": 0.65, "effective_density_of_conduction_states_at_300_K_per_cm3": 1.3e+19, "conduction_bottom_at": "Γ", "distance_to_the_next_conduction_band_eV": 1.0, "hole_mass_mₑ": 14, "hole_masses_by_direction_mₑ": {"along b": 7.4, "along a": 22, "along c": 29}, "hole_density_of_states_mass_mₑ": 14, "effective_density_of_valence_states_at_300_K_per_cm3": 1.3e+21, "valence_top_at": "Γ", "distance_to_the_next_valence_band_eV": 0.0}, "ground_state": {"method": "r²SCAN", "program": "dft", "energy_above_hull_meV_per_atom": 13, "magnetic_order": "none"}, "run_times": {"this_property": ["r²SCAN single point with band energies, 5 runs (36 atoms, 16 k-points): from 13 s (bands at 28 k-points) to 74 s (bands at 320 k-points) on 16 vCPUs (AMD EPYC), summing to 3.3 min.", "BoltzTraP2, band interpolation and Boltzmann transport (36 atoms, 13 bands, 193 irreducible k-points): 4 s on 4 vCPUs (AMD EPYC).", "Together these used 53 vCPU-minutes."]}}